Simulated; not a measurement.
{"formula": "Ba2GaGeN", "space_group": "P2_1/m", "property": "Seebeck coefficient against doping and temperature", "of": {"carriers": "holes"}, "method": {"name": "Boltzmann equation at a constant relaxation time, on r²SCAN's bands with spin–orbit coupling and without rVV10", "program": "The DFT code and BoltzTraP2 26.3.1", "known_error": "In our tests on six undoped semimetals at 300 K, it had the wrong sign in four, and missed the measured coefficients by 9 to 177 μV/K. In later tests with the DFT code on ScAs and WSi₂, whose bands overlap by over 1 eV, it had the right signs, and missed their small coefficients by up to 7 μV/K. In our tests on 18 doped crystals with gaps under 1 eV in r²SCAN, it missed 76 measured coefficients by 24 μV/K in the median, and nine in ten by under 100. Our checks add no k-points between the lines that a note describes, so a value can occasionally be off by several times what they show, above all where many bands cross near an edge, as in a supercell."}, "notes": ["The undoped values hang on the gap, and the coefficient above all on the assumption that electrons and holes have the same relaxation time.", "Each mass is that of one parabolic band with as many holes and the same conductivity or Seebeck coefficient. Those are of the holes alone, and count the undoped crystal's own among them.", "While one sign of carrier conducts, the coefficient depends on how the relaxation time changes with energy, and not on its length. The second set of values has scattering in proportion to the density of states, which in doped crystals missed measurements by more, nearly always falling short, and sometimes had the wrong sign.", "The highest power factor is sought among the dopings of 10¹⁷ to 10²¹ per cm³ that give the coefficient the carriers' own sign, and leave the Fermi level within 0.5 eV of the gap.", "Doping only moves the Fermi level in the static crystal's bands, which is crude at 10²¹ per cm³. Phonon drag and polarons are left out, and whether the crystal can be so doped or so heated isn't calculated."], "caution": "Some of these results are doubtful; see the notes after them.", "values": {"net_doping_per_cm3": [1e+18, 1e+19, 1e+20, 1e+21], "seebeck_coefficient_microvolt_per_K": {"300 K": [180, 266, 108, 27], "600 K": [85, 122, 155, 52], "900 K": [58, 72, 140, 78]}, "seebeck_coefficient_with_scattering_by_density_of_states_microvolt_per_K": {"300 K": [150, 242, 96, -66], "600 K": [96, 124, 133, -36], "900 K": [78, 86, 117, -10]}, "seebeck_coefficient_by_axis_microvolt_per_K": {"best conducting": {"300 K": [268, 278, 109, 27], "600 K": [167, 188, 161, 52], "900 K": [133, 141, 167, 78]}, "second": {"300 K": [-118, 216, 104, 19], "600 K": [-158, -106, 118, 31], "900 K": [-157, -145, 4, 56]}, "third": {"300 K": [-278, -323, 55, 149], "600 K": [-228, -247, -280, 189], "900 K": [-211, -215, -262, 228]}}, "conductivity_over_relaxation_time_1e18_per_ohm_m_s": {"300 K": [0.47, 1.2, 11, 59], "600 K": [3.3, 3.6, 10, 55], "900 K": [7.6, 7.7, 11, 49]}, "conductivity_over_relaxation_time_by_axis_1e18_per_ohm_m_s": {"best conducting": {"300 K": [1.1, 3.3, 29, 170], "600 K": [7.5, 8.6, 28, 160], "900 K": [17, 18, 30, 140]}, "second": {"300 K": [0.2, 0.33, 2.6, 8.1], "600 K": [1.6, 1.5, 2.5, 8.7], "900 K": [3.8, 3.6, 3.2, 8.4]}, "third": {"300 K": [0.086, 0.036, 0.056, 1.2], "600 K": [0.72, 0.61, 0.18, 1.1], "900 K": [1.7, 1.6, 0.9, 1.3]}}, "undoped_seebeck_coefficient_microvolt_per_K": {"300 K": 131, "600 K": 80, "900 K": 57}, "undoped_seebeck_coefficient_with_scattering_by_density_of_states_microvolt_per_K": {"300 K": 104, "600 K": 93, "900 K": 77}, "undoped_seebeck_coefficient_by_axis_microvolt_per_K": {"best conducting": {"300 K": 238, "600 K": 164, "900 K": 132}, "second": {"300 K": -191, "600 K": -163, "900 K": -159}, "third": {"300 K": -257, "600 K": -226, "900 K": -211}}, "undoped_conductivity_over_relaxation_time_1e18_per_ohm_m_s": {"300 K": 0.44, "600 K": 3.3, "900 K": 7.6}, "undoped_conductivity_over_relaxation_time_by_axis_1e18_per_ohm_m_s": {"best conducting": {"300 K": 1.0, "600 K": 7.4, "900 K": 17}, "second": {"300 K": 0.22, "600 K": 1.6, "900 K": 3.8}, "third": {"300 K": 0.097, "600 K": 0.73, "900 K": 1.7}}, "undoped_carriers_of_each_sign_per_cm3": {"300 K": 2.6e+18, "600 K": 2.1e+19, "900 K": 5.5e+19}, "fermi_level_below_the_valence_band_top_eV": {"300 K": [-0.06, -0.02, 0.06, 0.36], "600 K": [-0.06, -0.05, 0.04, 0.33], "900 K": [-0.06, -0.05, 0.01, 0.29]}, "conductivity_mass_in_electron_masses": {"300 K": [0.25, 0.25, 0.27, 0.48], "600 K": [0.28, 0.28, 0.29, 0.51], "900 K": [0.33, 0.33, 0.34, 0.57]}, "seebeck_mass_in_electron_masses": {"300 K": [0.99, 0.98, 0.85, 0.9], "600 K": [0.82, 0.82, 0.78, 0.88], "900 K": [0.79, 0.79, 0.78, 0.91]}, "highest_power_factor_over_relaxation_time_1e10_W_per_m_K2_s": {"300 K": 14, "600 K": 25, "900 K": 35}, "doping_at_that_power_factor_per_cm3": {"300 K": 5e+19, "600 K": 1e+20, "900 K": 3e+20}, "seebeck_coefficient_at_that_power_factor_microvolt_per_K": {"300 K": 160, "600 K": 140, "900 K": 120}, "gap_of_these_bands_eV": 0.12}, "structure": {"cell": {"a": 7.246, "b": 4.184, "c": 9.265, "beta": 108.86}, "sites": [["Ba", "2e", 0.1887, 0.25, 0.3819], ["Ba", "2e", 0.2033, 0.25, 0.9609], ["Ga", "2e", 0.5398, 0.25, 0.754], ["Ge", "2e", 0.6575, 0.25, 0.297], ["N", "2e", 0.8146, 0.25, 0.8281]], "relaxed_in": "r²SCAN+rVV10", "starting_structure": "a measured one from the Crystallography Open Database"}, "ground_state": {"method": "r²SCAN+rVV10", "program": "dft", "energy_above_hull_meV_per_atom": 0, "magnetic_order": "none"}, "notes_on_the_results": {"notes": ["The undoped crystal's own electrons and holes change the coefficient by 10 μV/K or more up to 10¹⁹ per cm³ at 300 K, up to 10²⁰ at 600 K and up to 10²⁰ at 900 K, and the second set's often at heavier doping and lower temperature too. Those values hang on the gap, and on giving electrons and holes the same relaxation time. r²SCAN usually makes a gap too narrow. HSE06 gives these bands a gap of 0.37 eV.", "The bands have a gap of 0.12 eV, against a gap of 0.12 eV without spin–orbit coupling. A narrow gap or an overlap can change much with the method, and these results with it.", "Within 0.3 eV of their top, the valence bands have maxima at Γ (one valley).", "The sums count the calculated bands' states within 1.2 eV of the band edges, with BoltzTraP2's limit on the Fermi function's argument (fd._FD_XMAX) set to 60. For the second set, our script finds the mean squared velocity at each energy in bins of 0.005 meV, on up to eight randomly shifted k-meshes.", "BoltzTraP2 interpolated the bands from 1,598 k-points that symmetry leaves distinct, and misses further points near the edges by about 1 meV. The crystal's lattice planes lie up to 8.8 Å apart, so each k-point near a band edge was put on a line of 12 across the zone, at right angles to those planes. As a check, the sums were repeated with lines of half as many, and with a Fourier series that is smoother from one line to the next, and on a coarser mesh of the interpolated bands, each time with other random shifts. That changes the given tables of Seebeck coefficients and conductivities by 4% or less, with a coefficient's size taken as at least 86 μV/K and at most 500.", "The values without an axis are for grains of all orientations side by side. In so low a symmetry the axes are the conductivity's principal ones, which are found anew at each doping and temperature. It can conduct under 5% as well along the second and along the third as it does at best, so the coefficient there is of little use, and a few carriers of the other sign can set it.", "The remaining notes are on the crystal's structure and ground state.", "In r²SCAN+rVV10, a gap as narrow as this crystal's is often half the real one, or less."]}, "run_times": {"this_property": ["r²SCAN single point, 2 runs (10 atoms): 8 s (36 k-points) and 14 s (144 k-points) on 4 vCPUs (AMD EPYC).", "r²SCAN single point with band energies (10 atoms, 96 k-points, bands at 160 k-points): 14 s on 16 vCPUs (AMD EPYC).", "r²SCAN single point with band energies, 2 runs (10 atoms, 96 k-points): 13 s (bands at 15 k-points) and 14 s (bands at 22 k-points) on 4 vCPUs (AMD EPYC).", "r²SCAN+SOC single point with band energies, 9 runs (10 atoms, 72 k-points): from 27 s (bands at 46 k-points) to 2.6 min (bands at 214 k-points) on 16 vCPUs, summing to 12 min.", "BoltzTraP2, band interpolation and Boltzmann transport, 4 runs (10 atoms, 7 bands): from 27 s to 85 s (both of those: 1,598 irreducible k-points) on 4 vCPUs (AMD EPYC), summing to 3.7 min.", "BoltzTraP2, band interpolation and search for valleys (10 atoms, 7 bands, 538 irreducible k-points): 13 s on 4 vCPUs (Intel Xeon).", "Together these used 3.7 vCPU-hours."]}}